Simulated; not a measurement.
{"formula": "La6Au3N2", "space_group": "I4/mmm", "property": "orbital make-up of the electronic states", "method": {"name": "r²SCAN, with Löwdin's projections of the states", "program": "our DFT code", "known_error": "In our tests on 61 crystals, our DFT code and VASP agreed within 0.05 eV on a centre and 1 point on a share nine times in ten, but another choice of orbitals often changes a share by 10 to 60% of itself, and typically moves a centre by 0.1 eV, or by 0.3 for an early metal's d and 0.7 for a metal's p."}, "notes": ["Our DFT code projects the states on free atoms' orbitals, made orthogonal by Löwdin's method, and our own script averages over energy, so counts and shares are approximate.", "A shell's centre is the mean energy of the middle 80% of its filled states, over all its element's atoms, and its marks are the means around their 10% and 90% points. Its count includes its share of the bonds, so a formally empty shell has one too.", "What a shell has below the lowest energy that is counted, as in the 2s bands of N, O and F, is left out, so its count can be short.", "Energies are from the Fermi level, and states are counted down to −12 eV. A shell may have gaps between its marks, so its centre is a mean and needn't be a level. Weight in a distant band can pull a mark far out, and the centre too.", "Densities of states are of both spins, and are converged to about 5%, except beside narrow peaks and in dips. Those at the Fermi level are averaged over about 0.1 eV, so beside a steep edge they take in its tail.", "The rest of the states lies in shells that aren't named, such as most elements' outer s, or in no orbital, as between the atoms. Most metals' empty p shells aren't projected on, so their neighbours' counts and shares take in part of that weight.", "The d shell of La is wide enough to take in part of the neighbours' states, so its weight in the filled states and at the Fermi level can be too high.", "The f shell of La is empty in the free atom, so its count is mixed in from other states, and its weight in the filled states and at the Fermi level depends much on the projection.", "These states are calculated without spin–orbit coupling, which would split Au 5d."], "structure": {"cell": {"a": 4.943, "c": 24.357}, "sites": [["La", "4e", 0, 0, 0.299], ["La", "8g", 0, 0.5, 0.0841], ["Au", "2a", 0, 0, 0], ["Au", "4e", 0, 0, 0.1726], ["N", "4e", 0, 0, 0.3928]], "relaxed_in": "r²SCAN", "starting_structure": "a calculated one from the Alexandria database"}, "values": {"filled_shells": {"La 5d": {"electrons_per_atom": 1.9, "centre_eV": -2.17, "lower_mark_eV": -4.9, "upper_mark_eV": -0.2}, "La 4f": {"electrons_per_atom": 0.2, "centre_eV": -2.27, "lower_mark_eV": -4.6, "upper_mark_eV": -0.2}, "Au 5d": {"electrons_per_atom": 9.5, "centre_eV": -4.83, "lower_mark_eV": -5.2, "upper_mark_eV": -4.5}, "N 2p": {"electrons_per_atom": 3.9, "centre_eV": -3.01, "lower_mark_eV": -4.0, "upper_mark_eV": -2.3}}, "states_at_the_fermi_level_per_eV_per_atom": 1.06, "mean_states_per_eV_per_atom_in_ranges_from_the_fermi_level": {"−1.5 to 0 eV": 0.54, "−0.3 to 0 eV": 0.9, "0 to 0.3 eV": 0.98, "0 to 1.5 eV": 0.86}, "shares_at_the_fermi_level_percent": {"La 5d": 71, "La 4f": 6, "N 2p": 3, "Au 5d": 2, "the rest": 18}, "states_at_the_fermi_level_per_eV_per_atom_of_its_element": {"La 5d": 1.37, "La 4f": 0.11, "Au 5d": 0.096, "N 2p": 0.15}}, "ground_state": {"method": "r²SCAN", "program": "our DFT code", "energy_above_hull_meV_per_atom": 87, "magnetic_order": "none"}, "notes_on_the_results": {"notes": ["Within 1.5 eV of the Fermi level the density of states, per eV and atom and averaged over about 0.1 eV, is highest (1.08) at +0.05 eV. Within 1.5 eV of the Fermi level it is lowest (0.12) at the lower end of that range."]}, "run_times": {"this_property": ["Our DFT code, r²SCAN single point with density of states (11 atoms, 8×8×8 k-mesh, 14×14×14 k-mesh for the density of states): 39 s on 16 vCPUs (AMD EPYC)."]}}